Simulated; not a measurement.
{"formula": "Tl3Mg2VF9", "space_group": "P-3m1", "property": "refractive index and optical absorption", "method": {"name": "r²SCAN+U by independent particles, moved to HSE06's gap, without excitons, local fields, phonons or spin–orbit coupling", "program": "dft", "known_error": "We have no test on magnets, and in our tests on 54 other crystals with direct gaps over 1.2 eV, it missed the refractive index measured below the gap by 3% on average."}, "notes": ["In a magnet one shift for all transitions is crude, and those within an ion's own shell, which colour many such crystals, are missing. If p, d or f levels of Tl form a band edge, spin–orbit coupling mixes them, which can brighten a weak or forbidden transition, though not one that parity forbids, and can shrink the spread between polarisations.", "The onsets share the error of HSE06's gap. In our tests on 44 magnetic insulators of 3d metals, HSE06 missed the measured gap, mostly an edge of absorption, by 0.7 eV on average, and was usually too wide.", "The remaining notes are on the crystal's structure and ground state.", "In our tests on five chlorides and bromides, the gap in r²SCAN with a U was up to 1.5 eV too narrow. We have tested no fluoride, whose gap may be several eV too narrow.", "With spin–orbit coupling a gap in r²SCAN+U is usually too narrow, so it needn't be nearer the real one than the gap without.", "r²SCAN+U can choose the wrong magnetic order, or give one to a crystal that really has none."], "caution": "Some of these results are doubtful; see the notes after them.", "structure": {"cell": {"a": 5.815, "c": 7.134}, "sites": [["Tl", "1a", 0, 0, 0], ["Tl", "2d", "1/3", "2/3", 0.3359], ["Mg", "2d", "1/3", "2/3", 0.8393], ["V", "1b", 0, 0, 0.5], ["F", "3e", 0.5, 0, 0], ["F", "6i", 0.1707, 0.8293, 0.673]], "relaxed_in": "r²SCAN+U (U = 1 eV on V)", "starting_structure": "a calculated one from the Alexandria database"}, "values": {"refractive_index_at_long_wavelengths": 1.78, "electronic_permittivity": 3.17, "refractive_index_at_589_nm": 1.81, "birefringence_at_long_wavelengths": 0.002, "birefringence_at_589_nm": 0.002, "abbe_number": 34, "onset_of_direct_absorption_at_1_per_μm_eV": 4.3, "onset_above_band_gap_eV": 1.4, "onset_of_direct_absorption_at_10_per_μm_eV": 5.65, "direct_absorption_at_589_nm_per_μm": 0, "efficiency_of_an_ideal_solar_cell_0.5_μm_thick_by_direct_absorption_percent": 0.6}, "ground_state": {"method": "r²SCAN+U", "program": "dft", "energy_above_hull_meV_per_atom": 7, "magnetic_order": "ferromagnetic", "kind_of_order_is_decided_in_this_method": false}, "notes_on_the_results": {"notes": ["Every transition is moved up by 0.86 eV, which makes the least direct gap 2.91 eV, as in HSE06. That is also its band gap, to within 0.02 eV.", "The transition across r²SCAN+U's least direct gap, at L, is forbidden or nearly so: its Kane energy 2|p|²/m is under 0.01 eV. The first transition at that point whose mean Kane energy is 1 eV or more lies 2.60 eV higher.", "Direct absorption that is under 1 per μm, but can still matter in a thick piece, begins at the least direct gap of 2.91 eV.", "Some polarisation reaches 1 per μm at 4.27 eV, and at 4.44 eV all of them do, a spread of 0.17 eV. By axis, it is first reached at 4.27 eV across c and 4.44 eV along c.", "Up to 10 eV, the mean ε₂, smoothed by 0.1 eV, has peaks of 3.9 at 7.2 eV and 6.3 at 9.4 eV.", "Sunlight (AM1.5G) offers 2.4 mA/cm² above the band gap of 2.90 eV, of which a film 500 nm thick on a mirror, with no reflection at its front, absorbs 0.3. With only the radiative loss of a perfect absorber with that gap, a film's efficiency would be 0.6%.", "Spin–orbit coupling, which is left out, narrows the band gap by an estimated 0.21 eV, and may move the onsets by as much. The Abbe number would be lower, with the edge so near to blue light.", "The remaining notes are on the crystal's structure and ground state.", "The magnetic order is undecided, since the lowest states are too close to rank with confidence."]}, "run_times": {"this_property": ["HSE06 single point with band energies (15 atoms, 36 k-points, bands at 3 k-points, spin-polarised): 1.9 min on 16 vCPUs (Intel Xeon).", "r²SCAN+U single point with independent-particle optics (15 atoms, 288 k-points, 120 bands, k·p interpolation between the k-points, spin-polarised): 26 s on 16 vCPUs (AMD EPYC).", "r²SCAN+U single point with independent-particle optics (15 atoms, 288 k-points, 1 k-point for the optics, 27 empty bands, spin-polarised): 17 s on 16 vCPUs (AMD EPYC).", "Together these used 42 vCPU-minutes."]}}